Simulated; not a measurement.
{"material": "Cmcm YGe(111) on I4/m Nb₅Se₄(110)", "family": "joints between two conductors", "design": {"substrate": "Nb5Se4", "film": "YGe", "fit": 1}, "method": "One abrupt interface between two stoichiometric slabs in vacuum, at 0 K, with the film strained to the substrate. Indices are on the axes of each space group's standard setting. Each crystal was relaxed beforehand in r²SCAN+rVV10 in VASP. The learned potential PET-MAD ranked its faces and endings, and with D3 chose the arrangement, and but for magnetic metals and some other magnets set the film's thinning and inner displacements and each slab's far face, which DFT holds as they are. r²SCAN+rVV10 in our DFT code (PAW, 480 eV, dipole correction) relaxed up to 6 Å on each side of the interface, and the same atoms of each slab alone, for up to three pairs of endings. The values are those of the pair with the highest work of separation less the cost of its two cuts, which is the potential's less what the bare slabs gain in DFT.", "check_against_measurements": {"summary": "The works were compared with published values for 30 pairs. The 6 pairs of solid elements, whose values rest on estimated surface energies, were 0.27 J/m² off (root mean square), but the 24 of a metal on a carbide, nitride or boride, mostly measured as liquid drops and then raised by 28% (the median by which the solid metals' calculated surface energies exceed their liquids' measured surface tensions), were 1.3 J/m² too high on average, and their differences hardly beat predicting none (1.15 against 1.26 J/m²). The work functions of 41 faces, nearly all of elements, were 0.31 eV off, and 0.11 eV too low on average. Works between other compounds, and the distance, are unchecked. About a fifth of the library was added after this comparison: most of its magnets, ordered alloys and semimetals, every crystal of over 24 atoms, and those with Pr, Nd or a noble gas.", "properties": {"work of separation": {"bar": "missed, with an error in a change of 1.18 J/m², against a bar of 0.45 and 1.44 for predicting no change", "least_change_taken_as_resolved": "1.45 J/m²"}, "contact potential": {"bar": "missed, with an error in a change of 0.41 eV, against a bar of 0.30 and 0.82 for predicting no change", "least_change_taken_as_resolved": "0.45 eV"}}}, "warnings": ["Nothing tests how far the two crystals would react in time, or whether this interface could be grown. Other faces, endings or oxygen contents can give very different values."], "substrate": {"formula": "Nb5Se4", "space_group": "I4/m", "lattice_lengths_A": [9.904, 9.904, 3.444], "face": "(110)", "cells_in_the_ending": 1, "outer_planes_before_relaxing": "NbSe, Se at 0.8 Å, Nb at 1.9 Å, Nb at 2.4 Å", "on_the_relaxed_bare_face": "each element's outermost atom lies at a depth of 0.0 Å for Se and 0.4 Å for Nb", "bare_work_function_eV": 3.77}, "film": {"formula": "YGe", "space_group": "Cmcm", "lattice_lengths_A": [4.276, 10.685, 3.942], "face": "(111)", "cells_in_the_ending": 1, "outer_planes_before_relaxing": "YGe, YGe at 0.8 Å, YGe at 2.9 Å", "on_the_relaxed_bare_face": "each element's outermost atom lies at a depth of 0.0 Å for Ge and 0.3 Å for Y", "note": "The lattice lengths are the unstrained crystal's, and the bare levels the strained film's.", "bare_work_function_eV": 3.76}, "fit": "3 cells of YGe(111) on 4 of Nb₅Se₄(110), with [11-2] along [001], in 96.5 Å² and 132 atoms; the film is strained by +1.3% and −1.4% in the plane and +0.2% along its normal", "values": {"work_of_separation_J_per_m2": 1.33, "shortest_distance_across_A": 2.79, "contact_potential_eV": -0.01}, "standard_errors": {}, "definitions": {"work_of_separation_J_per_m2": "The energy to part the interface into two relaxed slabs, with the film still strained.", "shortest_distance_across_A": "The shortest distance between an atom of the substrate and one of the film.", "contact_potential_eV": "The film's work function less the substrate's, on the bare faces that join."}, "search": ["the learned potential PET-MAD, with D3's dispersion, relaxed 32 placings, and has a work of separation of 1.44 J/m² for this one", "Nb₅Se₄ ends, before relaxing and in one cell of its face, in NbSe, Se at 0.8 Å, Nb at 1.9 Å, Nb at 2.4 Å", "YGe ends, before relaxing and in one cell of its face, in YGe, YGe at 0.8 Å, YGe at 2.9 Å"], "other_endings": [], "bonding": "shortest distance across 2.79 Å (Ge–Nb, the film's atom first); contacts within 1.17 times their covalent radii and 0.7 Å of both atoms' shortest: Ge–Nb 4.1 per nm² at 2.79–3.04 Å, Y–Se 9.3 per nm² at 2.80–3.60 Å, Y–Nb 5.2 per nm² at 3.17–3.48 Å", "structure": {"cell_A": [[6.889, 0.0, 0.0], [3.444, 14.007, 0.0], [0.0, 0.0, 40.32]], "symbols": "Se Nb Se Nb Nb Nb Se Nb Se Se Nb Se Nb Nb Nb Se Nb Se Se Nb Se Nb Nb Nb Se Nb Se Se Nb Se Nb Nb Nb Se Nb Se Se Nb Se Nb Nb Nb Se Nb Se Se Nb Se Nb Nb Nb Se Nb Se Se Nb Se Nb Nb Nb Se Nb Se Se Nb Se Nb Nb Nb Se Nb Se Ge Y Y Ge Ge Y Y Ge Ge Y Y Ge Ge Y Y Ge Ge Y Y Ge Ge Y Y Ge Ge Y Y Ge Ge Y Y Ge Ge Y Y Ge Ge Y Y Ge Ge Y Y Ge Ge Y Y Ge Ge Y Y Ge Ge Y Y Ge Ge Y Y Ge", "substrate_atoms": 72, "positions_from_the_learned_potential_A": [[3.44, 5.51, 7.18], [3.44, 0.49, 7.61], [1.72, 2.45, 7.88], [1.72, 4.7, 9.13], [5.17, 13.95, 9.6], [3.44, 2.24, 9.98], [3.44, 4.59, 11.17], [1.72, 6.52, 11.8], [1.72, 1.57, 11.92], [1.72, 5.44, 14.16], [1.72, 0.48, 14.29], [3.44, 2.37, 14.92], [3.4, 4.75, 16.02], [6.88, 0.02, 16.54], [1.74, 2.33, 16.99], [1.78, 4.72, 18.15], [3.67, 6.57, 18.64], [3.4, 1.84, 18.98], [5.17, 12.51, 7.18], [5.17, 7.5, 7.61], [3.45, 9.45, 7.88], [3.45, 11.71, 9.13], [3.45, 6.94, 9.6], [5.17, 9.25, 9.98], [5.17, 11.6, 11.17], [3.44, 13.53, 11.8], [3.44, 8.57, 11.92], [3.44, 12.44, 14.16], [3.44, 7.48, 14.29], [5.17, 9.39, 14.96], [5.12, 11.77, 16.1], [1.74, 7.02, 16.5], [3.48, 9.31, 17.03], [3.39, 11.77, 18.3], [5.25, 13.69, 18.84], [5.25, 8.67, 19.0], [6.89, 5.51, 7.18], [6.89, 0.49, 7.61], [5.17, 2.45, 7.88], [5.17, 4.7, 9.13], [8.61, 13.95, 9.6], [6.89, 2.24, 9.98], [6.89, 4.59, 11.17], [5.17, 6.52, 11.8], [5.17, 1.57, 11.92], [5.17, 5.44, 14.16], [5.17, 0.48, 14.29], [6.89, 2.37, 14.95], [6.95, 4.75, 16.03], [3.41, 0.02, 16.5], [5.13, 2.26, 16.98], [5.18, 4.61, 18.0], [6.77, 6.51, 18.67], [6.89, 1.61, 18.87], [8.61, 12.51, 7.18], [8.61, 7.5, 7.61], [6.89, 9.45, 7.88], [6.89, 11.71, 9.13], [6.89, 6.94, 9.6], [8.61, 9.25, 9.98], [8.61, 11.6, 11.17], [6.89, 13.53, 11.8], [6.89, 8.57, 11.92], [6.89, 12.44, 14.16], [6.89, 7.48, 14.29], [8.63, 9.39, 14.97], [8.63, 11.77, 16.1], [5.17, 7.02, 16.47], [6.89, 9.28, 17.0], [6.83, 11.66, 18.16], [8.38, 13.66, 18.72], [8.65, 8.46, 18.85], [5.81, 11.83, 33.14], [3.66, 0.56, 32.88], [3.64, 13.76, 32.31], [8.26, 11.82, 32.33], [8.02, 13.68, 30.28], [5.84, 11.7, 30.15], [9.21, 10.8, 29.54], [3.6, 13.47, 29.39], [6.75, 10.71, 27.51], [8.01, 13.39, 27.36], [4.5, 12.48, 26.73], [9.2, 10.49, 26.58], [8.97, 12.39, 24.68], [6.74, 10.43, 24.6], [3.28, 0.17, 23.93], [4.55, 12.19, 23.74], [7.71, 9.45, 22.05], [9.07, 12.07, 21.69], [5.37, 2.04, 21.16], [6.92, 13.74, 21.12], [5.81, 2.5, 33.14], [7.11, 5.23, 32.88], [3.64, 4.42, 32.31], [1.37, 2.48, 32.33], [1.13, 4.34, 30.28], [5.84, 2.37, 30.15], [2.32, 1.46, 29.54], [3.6, 4.13, 29.39], [6.75, 1.37, 27.51], [1.12, 4.05, 27.36], [4.5, 3.14, 26.73], [2.32, 1.15, 26.58], [2.03, 3.05, 24.63], [6.78, 1.06, 24.49], [6.65, 4.82, 23.88], [4.49, 2.85, 23.81], [0.89, 0.0, 21.76], [2.01, 2.78, 21.56], [1.93, 6.72, 21.23], [6.65, 4.83, 20.95], [2.37, 7.16, 33.14], [3.66, 9.9, 32.88], [7.08, 9.09, 32.31], [4.81, 7.15, 32.33], [4.58, 9.01, 30.28], [2.4, 7.04, 30.15], [5.76, 6.13, 29.54], [7.04, 8.8, 29.39], [3.31, 6.04, 27.51], [4.57, 8.72, 27.36], [7.95, 7.81, 26.73], [5.76, 5.82, 26.58], [5.47, 7.7, 24.72], [3.29, 5.71, 24.53], [3.24, 9.49, 24.06], [7.91, 7.54, 23.86], [4.15, 4.86, 21.61], [5.43, 7.51, 21.69], [5.53, 11.13, 20.95], [3.22, 9.38, 21.27]], "relaxed_positions_A": [[3.44, 5.51, 7.18], [3.44, 0.49, 7.61], [1.72, 2.45, 7.88], [1.72, 4.7, 9.13], [5.17, 13.95, 9.6], [3.44, 2.24, 9.98], [3.44, 4.59, 11.17], [1.72, 6.52, 11.8], [1.72, 1.57, 11.92], [1.72, 5.44, 14.16], [1.72, 0.48, 14.29], [3.43, 2.41, 14.9], [3.41, 4.76, 16.05], [6.85, 0.03, 16.58], [1.84, 2.3, 17.03], [1.8, 4.76, 18.17], [3.72, 6.6, 18.66], [3.37, 1.94, 19.18], [5.17, 12.51, 7.18], [5.17, 7.5, 7.61], [3.45, 9.45, 7.88], [3.45, 11.71, 9.13], [3.45, 6.94, 9.6], [5.17, 9.25, 9.98], [5.17, 11.6, 11.17], [3.44, 13.53, 11.8], [3.44, 8.57, 11.92], [3.44, 12.44, 14.16], [3.44, 7.48, 14.29], [5.17, 9.43, 14.97], [5.1, 11.79, 16.14], [1.74, 7.03, 16.54], [3.57, 9.31, 17.08], [3.38, 11.83, 18.35], [5.32, 13.73, 18.9], [5.26, 8.73, 19.14], [6.89, 5.51, 7.18], [6.89, 0.49, 7.61], [5.17, 2.45, 7.88], [5.17, 4.7, 9.13], [8.61, 13.95, 9.6], [6.89, 2.24, 9.98], [6.89, 4.59, 11.17], [5.17, 6.52, 11.8], [5.17, 1.57, 11.92], [5.17, 5.44, 14.16], [5.17, 0.48, 14.29], [6.87, 2.37, 15.06], [6.95, 4.79, 16.07], [3.39, 0.01, 16.49], [4.99, 2.25, 17.02], [5.18, 4.58, 18.05], [6.75, 6.54, 18.7], [6.85, 1.58, 18.83], [8.61, 12.51, 7.18], [8.61, 7.5, 7.61], [6.89, 9.45, 7.88], [6.89, 11.71, 9.13], [6.89, 6.94, 9.6], [8.61, 9.25, 9.98], [8.61, 11.6, 11.17], [6.89, 13.53, 11.8], [6.89, 8.57, 11.92], [6.89, 12.44, 14.16], [6.89, 7.48, 14.29], [8.63, 9.39, 15.07], [8.63, 11.81, 16.13], [5.18, 7.03, 16.47], [6.81, 9.27, 17.05], [6.83, 11.66, 18.18], [8.29, 13.74, 18.77], [8.65, 8.42, 18.88], [5.89, 11.89, 33.23], [3.74, 0.63, 32.97], [3.72, 13.82, 32.4], [8.34, 11.88, 32.42], [8.1, 13.74, 30.37], [5.92, 11.76, 30.24], [9.29, 10.86, 29.63], [3.68, 13.53, 29.48], [6.83, 10.77, 27.6], [8.09, 13.45, 27.45], [4.58, 12.54, 26.82], [9.28, 10.55, 26.67], [9.03, 12.46, 24.76], [6.82, 10.47, 24.7], [3.34, 0.24, 24.03], [4.62, 12.24, 23.84], [7.79, 9.49, 22.11], [9.17, 12.12, 21.76], [5.49, 2.04, 21.23], [6.98, 13.76, 21.23], [5.89, 2.56, 33.23], [7.19, 5.29, 32.97], [3.72, 4.48, 32.4], [1.45, 2.54, 32.42], [1.21, 4.4, 30.37], [5.92, 2.43, 30.24], [2.4, 1.52, 29.63], [3.68, 4.2, 29.48], [6.83, 1.43, 27.6], [1.2, 4.11, 27.45], [4.58, 3.2, 26.82], [2.39, 1.21, 26.67], [2.1, 3.12, 24.75], [6.87, 1.12, 24.56], [6.74, 4.9, 23.97], [4.6, 2.91, 23.88], [1.0, 0.09, 21.79], [2.12, 2.86, 21.75], [2.0, 6.76, 21.32], [6.71, 4.87, 21.02], [2.45, 7.23, 33.23], [3.74, 9.96, 32.97], [7.16, 9.15, 32.4], [4.89, 7.21, 32.42], [4.66, 9.07, 30.37], [2.47, 7.1, 30.24], [5.84, 6.19, 29.63], [7.12, 8.86, 29.48], [3.39, 6.1, 27.6], [4.65, 8.78, 27.45], [8.02, 7.87, 26.82], [5.84, 5.88, 26.67], [5.55, 7.76, 24.82], [3.38, 5.77, 24.64], [3.32, 9.56, 24.15], [8.0, 7.6, 23.94], [4.26, 4.9, 21.76], [5.5, 7.57, 21.79], [5.57, 11.18, 21.08], [3.27, 9.43, 21.33]], "largest_force_eV_per_A": 0.051}, "run_times": ["structure search with the learned potential PET-MAD and D3 (132 atoms): 189 s on 16 vCPUs (AMD EPYC).", "r²SCAN+rVV10 relaxation of a slab in our DFT code, 3 runs (60 to 132 atoms): 168 to 746 s each on 16 vCPUs (Intel Xeon).", "r²SCAN+rVV10 single point of a slab in our DFT code, 3 runs (60 to 132 atoms): 74 to 256 s each on 16 vCPUs (AMD EPYC, Intel Xeon)."]}